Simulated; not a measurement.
{"material": "TiN(001) on CaTiO₃(100) (orthorhombic perovskite structure)", "family": "metal films on oxides and halides", "design": {"metal": "TiN(001)", "substrate": "CaTiO3(100)"}, "interface": "TiN(001) on CaTiO₃(100) (orthorhombic perovskite structure)", "metal_structure": "rock salt", "model": "A clean film on a clean face, at 0 K. It is strained to a common cell with at least six of its atoms to a layer, and never to a smaller one or a multiple of that, even where the two lattices match, so it usually meets the face at many different sites. The work of adhesion is the work to part them, or twice the metal's surface energy if that is less. The contact angle follows from it by the Young–Dupré equation.", "method": "r²SCAN+rVV10 with PAW at 450 eV, in the DFT code. The learned potential PET-MAD searched for the face's reconstruction and the film's placing, and DFT relaxed the lowest that it found, with the ceramic's lower half held and the film's outer layers rigid. There is no dipole correction. Each material's crystal and surface energy, and an insulator's band edges, were calculated once beforehand, and aren't among this design's timed runs.", "check_against_measurements": {"summary": "The work of adhesion was compared with published wetting, mostly read at second hand (Harding 1970, Ogino 1973, Li 1992, Gladkikh 2015, and others). Nearly all is of liquid drops, whose works were divided by 0.78, the median ratio of the liquids' measured tensions to the calculated surface energies. On 46 pairs, changes were 0.73 J/m² off, against 0.84 for predicting none, but changes of substrate alone were no better than predicting none, and Fe, Co and Ni on silica came out about 1 J/m² too low. So the least change is supported only for a change of metal. A single contact angle, fitted to all pairs, does better, at 0.60. Pairs that reacted in the laboratory were left out, though some are allowed here, such as Ti on MgO. The angle was not scored, and the height and the barrier are unchecked. Three pairs that were found later, on Y₂O₃ and BaTiO₃, were missed by 0.4 to 0.6 J/m², and leave those figures nearly as they are. Only 16 of the listed crystals were compared, so the rest are unchecked, as are films of Sb, Bi and compounds.", "properties": {"work of adhesion": {"bar": "missed, with an error in a change of 0.73 J/m² where at most 0.45 was allowed, and 73% of signs right where 80% were needed", "least_change_taken_as_resolved": "0.8 J/m²"}}, "failed": {"a work of adhesion's change between two substrates": "an error in a change of 0.68 J/m², against a bar of 0.45 and 0.60 for predicting no change"}}, "warnings": ["A barrier below about 1 eV may be no barrier at all, since r²SCAN's Fermi level stops near its own conduction edge, which lies up to 0.8 eV below HSE06's.", "There is no Hubbard U, and no spin unless the metal is a magnet, so electrons that pass to the oxide's cations are poorly described.", "The film is perfectly ordered, and none of its elements is let gather at a face. Its contact angle is only formal."], "work_of_adhesion_J_per_m2": 1.49, "work_to_part_J_per_m2": 1.49, "work_to_part_before_sides_relax_J_per_m2": 2.86, "work_to_part_by_PET_MAD_J_per_m2": 0.99, "given_back_as_sides_relax_J_per_m2": {"film": 0.35, "ceramic": 1.02}, "contact_angle_degrees": 99, "metal_surface_energy_J_per_m2": 1.78, "ceramic_surface_energy_mean_of_both_faces_J_per_m2": 1.37, "first_layer_above_highest_ceramic_atom_angstrom": 1.83, "first_layer_to_nearest_ceramic_atom": {"N–O": {"least_angstrom": 2.46, "mean_angstrom": 2.7, "film_atoms": 9, "film_atoms_near_the_least": 7, "near_means_within_angstrom": 0.35}, "N–Ca": {"least_angstrom": 2.68, "mean_angstrom": 3.44, "film_atoms": 9, "film_atoms_near_the_least": 3, "near_means_within_angstrom": 0.35}, "N–Ti": {"least_angstrom": 2.14, "mean_angstrom": 3.14, "film_atoms": 9, "film_atoms_near_the_least": 2, "near_means_within_angstrom": 0.35}, "Ti–O": {"least_angstrom": 1.9, "mean_angstrom": 2.21, "film_atoms": 9, "film_atoms_near_the_least": 6, "near_means_within_angstrom": 0.35}, "Ti–Ca": {"least_angstrom": 3.31, "mean_angstrom": 3.46, "film_atoms": 9, "film_atoms_near_the_least": 9, "near_means_within_angstrom": 0.35}, "Ti–Ti": {"least_angstrom": 2.97, "mean_angstrom": 3.17, "film_atoms": 9, "film_atoms_near_the_least": 6, "near_means_within_angstrom": 0.35}}, "in_the_top_angstrom_of_a_cell_of_the_bare_face": "4 O, 1 Ca and 2 Ti", "area_angstrom2": 81.4, "film_principal_strains": [0.0378, -0.0235], "angle_as_laid_between_film_shortest_in_plane_bond_and_face_shortest_repeat_degrees": 11.5, "k_mesh": [3, 3, 1], "electron_barrier_with_HSE06_edges_eV": 0.15, "ceramic_HSE06_gap_on_its_mesh_eV": 3.94, "barrier_range_over_the_middle_atoms_eV": 0.76, "barrier_definition": "The bulk's HSE06 conduction edge, lined up on the electrostatic potential at the slab's middle atoms, less the slab's r²SCAN+rVV10 Fermi level. The range is the span of those atoms' line-ups. That span is between single sites of a thin, relaxed slab, and isn't the mean's error. In 173 test designs the innermost atoms alone moved the mean by at most about 0.25 eV.", "bulk_HSE06_and_r2SCAN_edges_seconds_on_16_CPUs": 83, "crystals": ["CaTiO₃ is indexed in Pnma, with a = 5.435 Å, b = 7.608 Å, c = 5.350 Å, as DFT relaxed it. It started from the Crystallography Open Database's entry 1567488, which PET-MAD relaxed first."], "structure_relaxed_by_PET_MAD": {"cell_angstrom": [[-7.608, 5.35, 0.0], [-7.608, -5.35, 0.0], [0.0, 0.0, 29.238]], "elements": ["O", "O", "O", "O", "Ca", "Ca", "O", "O", "Ti", "Ti", "Ti", "Ti", "O", "O", "Ca", "Ca", "O", "O", "O", "O", "O", "O", "O", "O", "Ca", "Ca", "O", "O", "Ti", "Ti", "Ti", "Ti", "O", "O", "Ca", "Ca", "O", "O", "O", "O", "O", "O", "O", "O", "Ca", "Ca", "O", "O", "Ti", "Ti", "Ti", "Ti", "O", "O", "Ca", "Ca", "O", "O", "O", "O", "O", "O", "O", "O", "Ca", "Ca", "O", "O", "Ti", "Ti", "Ti", "Ti", "O", "O", "Ca", "Ca", "O", "O", "O", "O", "Ti", "Ti", "Ti", "Ti", "Ti", "Ti", "Ti", "Ti", "Ti", "N", "N", "N", "N", "N", "N", "N", "N", "N", "Ti", "Ti", "Ti", "Ti", "Ti", "Ti", "Ti", "Ti", "Ti", "N", "N", "N", "N", "N", "N", "N", "N", "N", "Ti", "Ti", "Ti", "Ti", "Ti", "Ti", "Ti", "Ti", "Ti", "N", "N", "N", "N", "N", "N", "N", "N", "N", "Ti", "Ti", "Ti", "Ti", "Ti", "Ti", "Ti", "Ti", "Ti", "N", "N", "N", "N", "N", "N", "N", "N", "N"], "positions_angstrom": [[-3.908, 1.726, 5.5], [-11.515, 1.726, 5.5], [-7.503, 1.726, 5.5], [-7.503, -3.624, 5.5], [-9.509, -2.67, 6.242], [-9.509, 2.681, 6.242], [-13.313, -0.363, 6.15], [-5.705, -0.363, 6.15], [-7.523, -5.093, 6.456], [-7.523, 0.257, 6.456], [-3.887, 0.257, 6.456], [-11.495, 0.257, 6.456], [-1.902, 0.121, 6.401], [-9.509, 0.121, 6.401], [-5.705, 2.774, 6.592], [-5.705, -2.576, 6.592], [-11.18, -1.61, 7.515], [-3.572, -1.61, 7.515], [-7.838, -1.61, 7.515], [-7.838, 3.74, 7.515], [-4.096, 1.06, 8.074], [-11.704, 1.06, 8.074], [-7.314, 1.06, 8.074], [-7.314, -4.29, 8.074], [-9.51, -0.012, 8.905], [-1.902, -0.012, 8.905], [-5.706, 3.09, 9.055], [-5.706, -2.26, 9.055], [-7.613, -2.542, 9.106], [-7.613, 2.808, 9.106], [-11.406, -2.542, 9.106], [-3.799, -2.542, 9.106], [-9.509, -3.068, 9.19], [-9.509, 2.283, 9.19], [-5.706, 0.095, 9.478], [-13.313, 0.095, 9.478], [-11.104, -1.117, 10.292], [-3.496, -1.117, 10.292], [-7.916, -1.117, 10.292], [-7.916, 4.233, 10.292], [-4.084, 1.55, 10.798], [-11.703, 1.539, 10.77], [-7.31, 1.54, 10.775], [-7.319, -3.806, 10.804], [-9.565, -2.582, 11.608], [-9.501, 2.708, 11.538], [-13.362, -0.394, 11.896], [-5.672, -0.402, 11.901], [-7.628, -5.27, 11.874], [-7.623, 0.072, 11.897], [-3.804, 0.11, 11.929], [-11.411, 0.019, 11.95], [-1.887, 0.379, 12.036], [-9.513, 0.356, 12.042], [-5.67, 2.625, 12.126], [-5.664, -2.731, 12.069], [-11.222, -1.565, 13.029], [-3.466, -1.645, 12.978], [-7.861, -1.666, 13.044], [-7.803, 3.646, 13.078], [-3.988, 1.181, 13.565], [-11.747, 1.152, 13.506], [-7.351, 1.075, 13.44], [-7.386, -4.212, 13.602], [-9.709, -0.237, 14.411], [-1.78, 0.189, 14.405], [-5.91, 2.315, 15.227], [-5.602, -2.428, 14.894], [-7.56, -2.456, 14.678], [-7.818, 2.571, 14.618], [-11.465, -2.798, 15.115], [-3.689, -2.486, 14.551], [-9.427, -2.891, 15.177], [-9.649, 1.984, 15.028], [-5.659, -0.006, 14.707], [-13.402, -0.193, 14.447], [-11.626, -1.022, 15.481], [-3.539, -0.76, 15.426], [-7.707, -0.732, 15.439], [-7.992, 4.146, 15.531], [-18.616, -0.023, 17.356], [-21.165, 2.004, 17.376], [-22.851, -0.46, 17.378], [-24.527, -2.87, 17.386], [-23.634, 3.76, 17.447], [-25.308, 1.385, 17.502], [-27.035, -0.966, 17.449], [-20.372, -2.284, 17.484], [-29.602, 0.723, 17.615], [-25.762, 3.348, 17.51], [-20.746, -0.166, 17.34], [-22.432, -2.594, 17.351], [-16.515, 0.442, 17.41], [-23.23, 1.663, 17.346], [-24.932, -0.718, 17.42], [-19.03, 2.194, 17.177], [-27.492, 1.058, 17.361], [-21.516, 4.053, 17.492], [-16.541, 0.448, 19.526], [-19.026, 2.207, 19.428], [-20.724, -0.139, 19.481], [-22.448, -2.514, 19.512], [-21.526, 3.986, 19.556], [-23.212, 1.629, 19.504], [-24.93, -0.762, 19.515], [-25.794, 3.419, 19.549], [-27.456, 1.033, 19.523], [-18.622, 0.131, 19.47], [-21.124, 1.925, 19.48], [-22.828, -0.45, 19.492], [-24.534, -2.834, 19.482], [-23.66, 3.716, 19.521], [-25.342, 1.33, 19.512], [-27.033, -1.047, 19.519], [-20.311, -2.238, 19.501], [-29.598, 0.739, 19.546], [-18.599, 0.143, 21.626], [-21.135, 1.926, 21.626], [-22.826, -0.452, 21.626], [-24.516, -2.83, 21.626], [-23.671, 3.71, 21.626], [-25.362, 1.332, 21.626], [-27.052, -1.046, 21.626], [-20.29, -2.235, 21.626], [-29.588, 0.737, 21.626], [-25.784, 3.412, 21.626], [-20.712, -0.154, 21.626], [-22.403, -2.532, 21.626], [-16.486, 0.44, 21.626], [-23.248, 1.629, 21.626], [-24.939, -0.749, 21.626], [-19.022, 2.224, 21.626], [-27.475, 1.034, 21.626], [-21.558, 4.007, 21.626], [-16.486, 0.44, 23.738], [-19.022, 2.224, 23.738], [-20.712, -0.154, 23.738], [-22.403, -2.532, 23.738], [-21.558, 4.007, 23.738], [-23.248, 1.629, 23.738], [-24.939, -0.749, 23.738], [-25.784, 3.412, 23.738], [-27.475, 1.034, 23.738], [-18.599, 0.143, 23.738], [-21.135, 1.926, 23.738], [-22.826, -0.452, 23.738], [-24.516, -2.83, 23.738], [-23.671, 3.71, 23.738], [-25.362, 1.332, 23.738], [-27.052, -1.046, 23.738], [-20.29, -2.235, 23.738], [-29.588, 0.737, 23.738]]}, "structure_relaxed_by_DFT": {"cell_angstrom": [[-7.608, 5.35, 0.0], [-7.608, -5.35, 0.0], [0.0, 0.0, 29.238]], "elements": ["O", "O", "O", "O", "Ca", "Ca", "O", "O", "Ti", "Ti", "Ti", "Ti", "O", "O", "Ca", "Ca", "O", "O", "O", "O", "O", "O", "O", "O", "Ca", "Ca", "O", "O", "Ti", "Ti", "Ti", "Ti", "O", "O", "Ca", "Ca", "O", "O", "O", "O", "O", "O", "O", "O", "Ca", "Ca", "O", "O", "Ti", "Ti", "Ti", "Ti", "O", "O", "Ca", "Ca", "O", "O", "O", "O", "O", "O", "O", "O", "Ca", "Ca", "O", "O", "Ti", "Ti", "Ti", "Ti", "O", "O", "Ca", "Ca", "O", "O", "O", "O", "Ti", "Ti", "Ti", "Ti", "Ti", "Ti", "Ti", "Ti", "Ti", "N", "N", "N", "N", "N", "N", "N", "N", "N", "Ti", "Ti", "Ti", "Ti", "Ti", "Ti", "Ti", "Ti", "Ti", "N", "N", "N", "N", "N", "N", "N", "N", "N", "Ti", "Ti", "Ti", "Ti", "Ti", "Ti", "Ti", "Ti", "Ti", "N", "N", "N", "N", "N", "N", "N", "N", "N", "Ti", "Ti", "Ti", "Ti", "Ti", "Ti", "Ti", "Ti", "Ti", "N", "N", "N", "N", "N", "N", "N", "N", "N"], "positions_angstrom": [[-3.908, 1.726, 5.5], [-11.515, 1.726, 5.5], [-7.503, 1.726, 5.5], [-7.503, -3.624, 5.5], [-9.509, -2.67, 6.242], [-9.509, 2.681, 6.242], [-13.313, -0.363, 6.15], [-5.705, -0.363, 6.15], [-7.523, -5.093, 6.456], [-7.523, 0.257, 6.456], [-3.887, 0.257, 6.456], [-11.495, 0.257, 6.456], [-1.902, 0.121, 6.401], [-9.509, 0.121, 6.401], [-5.705, 2.774, 6.592], [-5.705, -2.576, 6.592], [-11.18, -1.61, 7.515], [-3.572, -1.61, 7.515], [-7.838, -1.61, 7.515], [-7.838, 3.74, 7.515], [-4.096, 1.06, 8.074], [-11.704, 1.06, 8.074], [-7.314, 1.06, 8.074], [-7.314, -4.29, 8.074], [-9.51, -0.012, 8.905], [-1.902, -0.012, 8.905], [-5.706, 3.09, 9.055], [-5.706, -2.26, 9.055], [-7.613, -2.542, 9.106], [-7.613, 2.808, 9.106], [-11.406, -2.542, 9.106], [-3.799, -2.542, 9.106], [-9.509, -3.068, 9.19], [-9.509, 2.283, 9.19], [-5.706, 0.095, 9.478], [-13.313, 0.095, 9.478], [-11.104, -1.117, 10.292], [-3.496, -1.117, 10.292], [-7.916, -1.117, 10.292], [-7.916, 4.233, 10.292], [-4.098, 1.555, 10.743], [-11.732, 1.555, 10.747], [-7.308, 1.536, 10.715], [-7.296, -3.781, 10.757], [-9.558, -2.535, 11.642], [-9.448, 2.694, 11.531], [-13.358, -0.376, 11.864], [-5.659, -0.366, 11.925], [-7.621, -5.215, 11.881], [-7.625, 0.001, 11.926], [-3.78, 0.126, 11.897], [-11.432, 0.075, 11.943], [-1.879, 0.438, 11.984], [-9.536, 0.361, 12.005], [-5.715, 2.638, 12.038], [-5.73, -2.711, 12.151], [-11.265, -1.557, 13.028], [-3.414, -1.62, 12.929], [-7.833, -1.575, 13.038], [-7.802, 3.717, 13.044], [-3.95, 1.223, 13.519], [-11.762, 1.202, 13.487], [-7.39, 1.183, 13.374], [-7.352, -4.13, 13.557], [-9.68, -0.232, 14.341], [-1.769, 0.294, 14.351], [-5.92, 2.424, 15.122], [-5.527, -2.308, 14.894], [-7.494, -2.434, 14.934], [-7.81, 2.6, 14.581], [-11.443, -2.709, 14.992], [-3.654, -2.444, 14.509], [-9.461, -2.753, 15.085], [-9.65, 1.988, 15.041], [-5.64, 0.059, 14.571], [-13.453, -0.238, 14.381], [-11.623, -0.905, 15.399], [-3.514, -0.702, 15.362], [-7.683, -0.562, 15.347], [-8.014, 4.221, 15.448], [-18.625, 0.076, 17.219], [-21.171, 2.099, 17.256], [-22.848, -0.385, 17.238], [-24.558, -2.8, 17.228], [-23.65, 3.848, 17.33], [-25.298, 1.494, 17.325], [-27.033, -0.874, 17.302], [-20.383, -2.224, 17.282], [-29.619, 0.793, 17.424], [-25.745, 3.44, 17.423], [-20.756, -0.072, 17.248], [-22.459, -2.493, 17.164], [-16.559, 0.53, 17.304], [-23.218, 1.752, 17.251], [-24.936, -0.633, 17.335], [-19.052, 2.285, 17.098], [-27.488, 1.144, 17.252], [-21.505, 4.136, 17.389], [-16.551, 0.541, 19.406], [-19.032, 2.301, 19.256], [-20.721, -0.054, 19.357], [-22.442, -2.423, 19.312], [-21.526, 4.094, 19.438], [-23.232, 1.722, 19.378], [-24.942, -0.667, 19.402], [-25.814, 3.508, 19.42], [-27.457, 1.138, 19.381], [-18.63, 0.228, 19.346], [-21.136, 2.021, 19.348], [-22.835, -0.351, 19.372], [-24.539, -2.739, 19.348], [-23.667, 3.81, 19.392], [-25.352, 1.426, 19.366], [-27.043, -0.946, 19.395], [-20.316, -2.142, 19.344], [-29.61, 0.839, 19.379], [-18.608, 0.24, 21.49], [-21.144, 2.024, 21.49], [-22.835, -0.354, 21.49], [-24.525, -2.732, 21.49], [-23.68, 3.808, 21.49], [-25.37, 1.43, 21.49], [-27.061, -0.948, 21.49], [-20.299, -2.138, 21.49], [-29.597, 0.835, 21.49], [-25.793, 3.51, 21.49], [-20.721, -0.057, 21.49], [-22.412, -2.435, 21.49], [-16.495, 0.538, 21.49], [-23.257, 1.727, 21.49], [-24.948, -0.651, 21.49], [-19.031, 2.321, 21.49], [-27.484, 1.132, 21.49], [-21.567, 4.105, 21.49], [-16.495, 0.538, 23.602], [-19.031, 2.321, 23.602], [-20.721, -0.057, 23.602], [-22.412, -2.435, 23.602], [-21.567, 4.105, 23.602], [-23.257, 1.727, 23.602], [-24.948, -0.651, 23.602], [-25.793, 3.51, 23.602], [-27.484, 1.132, 23.602], [-18.608, 0.24, 23.602], [-21.144, 2.024, 23.602], [-22.835, -0.354, 23.602], [-24.525, -2.732, 23.602], [-23.68, 3.808, 23.602], [-25.37, 1.43, 23.602], [-27.061, -0.948, 23.602], [-20.299, -2.138, 23.602], [-29.597, 0.835, 23.602]]}, "run_times": ["search of a film's placings with PET-MAD (152 atoms): 177 s on 16 vCPUs (AMD EPYC).", "r²SCAN+rVV10 relaxation of a slab, 5 runs (72 to 152 atoms): 71 to 974 s each on 16 vCPUs (AMD EPYC, Intel Xeon).", "r²SCAN+rVV10 levels of a slab (152 atoms): 121 s on 16 vCPUs (Intel Xeon)."]}